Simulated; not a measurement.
{"formula": "AcAlPuO6", "space_group": "P312", "property": "relaxed structure and formation energy", "method": {"name": "r²SCAN+U (U = 1 eV on Pu)", "program": "dft", "known_error": "On 18 oxides and halides of Np and Pu in our tests, each left out of the fit of its elements' energies, it missed measured formation enthalpies by 0.04 eV per atom on average, but, partly against estimated enthalpies, it put some halides 0.05 to 0.27 too low."}, "notes": ["A learned potential took the relaxation's first steps, and DFT finished it. No distortion of lower symmetry was looked for, except any that an order of spins or orbitals brings, so the crystal may be unstable against one.", "The values with spin–orbit coupling rest on a further run, with no atom moved and the spins started along c. All the others leave it out.", "The hull is built from a list of measured and predicted phases of these elements, in the same method. Most of those were relaxed by a learned potential and then loosely by DFT, which in a few left the potential's cell as it was.", "The energies of the metals with a U, and of O₂, F₂ and Cl₂, each have a shift that is fitted to measured formation enthalpies.", "The density takes Pu's mass number as 244.", "The formation energy is relative to fcc Al, fcc Ac, Pu's fitted energy and O₂'s fitted energy.", "Our list of phases has no other structure of this formula, so none was compared.", "The moments on plutonium are the spins alone, without the orbital moment, which opposes the spin and is usually as large or larger. The real moments on plutonium, and their order, may be quite different, or they may vanish.", "Actinium and plutonium have no stable isotopes, so this crystal is radioactive.", "The formation energy isn't corrected for spin–orbit coupling.", "In our tests on NpO₂ and PuO₂, the gap in r²SCAN+U was 0.9 to 1.4 eV too narrow (against the measured gaps in McCleskey et al., J. Appl. Phys. 113, 013515, 2013).", "With spin–orbit coupling a gap in r²SCAN+U is usually too narrow, so it needn't be nearer the real one than the gap without.", "r²SCAN+U can choose the wrong magnetic order, or give one to a crystal that really has none."], "caution": "Some of these results are doubtful; see the notes after them.", "values": {"formation_energy_eV_per_atom": -3.128, "energy_above_hull_meV_per_atom": 124, "band_gap_eV": 1.31, "gap_is_direct": false, "least_direct_gap_eV": 1.32, "density_g_per_cm3": 7.57, "volume_Å3_per_atom": 14.47, "magnetic_order": "ferromagnetic", "kind_of_order_is_decided_in_this_method": false, "net_moment_μB_per_formula_unit": 2.0, "band_gap_with_spin_orbit_eV": 0.88, "dimensions_of_bonding": 3, "is_polar": false, "nearest_neighbours_Å": {"Al–O": 1.93, "Pu–O": 2.06, "Ac–O": 2.54}, "neighbours": {"Al": "6 O at 1.93 Å [AlO₆ octahedron, angles 84 to 95°]", "Ac": "6 O at 2.54 Å [AcO₆ octahedron, angles 84 to 99°]", "Pu": "6 O at 2.06 Å [PuO₆ octahedron, angles 78 to 95°]", "O": "1 Al at 1.93 Å, 1 Pu at 2.06 Å and 1 Ac at 2.54 Å"}, "shortest_distances_of_other_pairs_Å": {"Al–Pu": 3.04}, "lowest_mixture_of_other_formulas": [{"formula": "AcAlO3", "space_group": "Pm-3m", "share_of_atoms": 0.556, "formation_energy_eV_per_atom": -3.686, "structure_is_from": "the Materials Project"}, {"formula": "PuO2", "space_group": "Fm-3m", "share_of_atoms": 0.333, "formation_energy_eV_per_atom": -3.613, "structure_is_from": "the Materials Project"}, {"formula": "O2", "share_of_atoms": 0.111}], "energy_above_that_mixture_meV_per_atom": 124}, "structure": {"cell": {"a": 5.265, "c": 5.426}, "sites": [["Al", "1a", 0, 0, 0], ["Ac", "1d", "1/3", "2/3", 0.5], ["Pu", "1e", "2/3", "1/3", 0], ["O", "6l", 0.3143, 0.0288, 0.2032]], "relaxed_in": "r²SCAN+U (U = 1 eV on Pu)", "before_relaxation": {"source": "a calculated one from the Alexandria database", "space_group": "P312", "cell": {"a": 5.307, "c": 5.425}, "sites": [["Al", "1a", 0, 0, 0], ["Ac", "1d", "1/3", "2/3", 0.5], ["Pu", "1e", "2/3", "1/3", 0], ["O", "6l", 0.3152, 0.0279, 0.2036]]}}, "notes_on_the_results": {"notes": ["Another state ties with parallel spins, which are shown by convention.", "Through its 6 O, Al shares edges with 3 Pu, and corners with 6 Ac. Through its 6 O, Ac shares corners with 6 Al and 6 Pu. Through its 6 O, Pu shares edges with 3 Al, and corners with 6 Ac.", "The magnetic order is undecided, since the lowest states are too close to rank with confidence.", "The gap depends on the order: in r²SCAN+U and on the same k-points, another state, with opposed spins and no net moment, has a gap that is 0.10 eV wider.", "Occupations of the f shells' natural orbitals, out of 1 for each spin, with U = 1 eV on Pu: Pu, majority 0.99, 0.98, 0.48 × 2, 0.37, 0.18 × 2 and minority 0.30, 0.25 × 2, 0.13 × 2, 0.09, 0.02. These 5f orbitals are found without spin–orbit coupling, which would mix them, so the real states are combinations of them.", "The electrons with a U may settle in several states, and this is the lowest that a search found in this cell.", "The band gap is indirect, from A to a point near k = (0.33, 0.33, 0.02). Both edges of the gap belong to the majority spin. The least direct gap within one spin lies at a point near k = (0.66, −0.33, 0.19). Here k is in the reciprocal axes of the conventional cell."]}, "run_times": {"relaxation_and_ground_state": ["The learned potential PET-OMat, first guess at the structure, which DFT may not use (9 atoms): 10 s on 4 vCPUs (AMD EPYC).", "r²SCAN+U single point, 12 runs: from 9 s (9 atoms, 4×4×4 k-mesh, light settings) to 71 s (9 atoms, 7×7×7 k-mesh, spin-polarised) on 4 vCPUs (Intel Xeon), summing to 8.0 min.", "r²SCAN+U single point, 2 runs (spin-polarised): 39 s (18 atoms, 196 k-points) and 46 s (36 atoms, 16 k-points, light settings) on 16 vCPUs (Intel Xeon).", "r²SCAN+U search for the lowest filling of the orbitals, 2 runs (9 atoms, 3×3×3 k-mesh, spin-polarised, light settings): 12 s to 1.7 min each on 4 vCPUs (Intel Xeon).", "r²SCAN+U relaxation (9 atoms, 81 k-points, spin-polarised, 6 steps): 94 s on 4 vCPUs (Intel Xeon).", "r²SCAN+U single point with band energies, 3 runs (9 atoms, 392 k-points, spin-polarised): from 25 s (bands at 67 k-points) to 44 s (bands at 39 k-points) on 16 vCPUs (Intel Xeon), summing to 1.7 min.", "r²SCAN+U single point with band energies (9 atoms, 4×4×4 k-mesh, bands at 16 k-points, spin-polarised): 26 s on 4 vCPUs (Intel Xeon).", "r²SCAN+U+SOC single point with band energies (9 atoms, 4×4×4 k-mesh, bands at 16 k-points): 2.4 min on 4 vCPUs (Intel Xeon).", "r²SCAN+U+SOC single point with band energies (9 atoms, 4×4×4 k-mesh, with a search for the band edges over many further k-points): 2.5 min on 16 vCPUs (Intel Xeon).", "Together these used 2.4 vCPU-hours."]}}